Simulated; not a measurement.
{"formula": "Sr2CaWO6", "space_group": "I4/m", "property": "point defect", "of": {"defect": "O vacancy", "site": ["O", "4e", 0, 0, 0.2694]}, "method": {"name": "DD-RSH-CAM supercell at one k-point, with the atoms held where r²SCAN left them after a search in PBEsol, and corrected for its size", "program": "VASP 6.6.1, with our DFT code for the band gap and the permittivities, and pydefect 0.10.1 for the correction", "known_error": "Seven anion vacancies' levels were 0.2 eV from measured ones on average."}, "notes": ["Only the nearest neighbours are listed, so longer bonds may be left out.", "The remaining notes are on the crystal's structure and ground state.", "A real form can lie above another if it is made at high pressure or temperature. DFT can also misrank two forms, as r²SCAN puts rutile above anatase, and hcp Co above bcc.", "In a wide-gap oxide of Ti, V, Nb, Ta, Mo or W, the gap in r²SCAN is typically 0 to 15% below the measured edge of absorption, by our tests."], "caution": "Some of these results are doubtful; see the notes after them.", "structure": {"cell": {"a": 5.754, "c": 8.355}, "sites": [["Sr", "4d", 0, 0.5, 0.25], ["Ca", "2a", 0, 0, 0], ["W", "2b", 0, 0, 0.5], ["O", "4e", 0, 0, 0.2694], ["O", "8h", 0.2091, 0.3366, 0]], "relaxed_in": "r²SCAN", "starting_structure": "a calculated one from the Materials Project"}, "values": {"host_band_gap_eV": 5.89, "stable_charges": [2, 1, 0], "further_charges_may_be_stable": true, "transition_levels": [{"charges": "+2/+1", "above_valence_band_eV": 4.6, "below_conduction_band_eV": 1.29}, {"charges": "+1/0", "above_valence_band_eV": 5.22, "below_conduction_band_eV": 0.68}]}, "ground_state": {"method": "r²SCAN", "program": "our DFT code", "energy_above_hull_meV_per_atom": 17, "magnetic_order": "none"}, "notes_on_the_results": {"notes": ["The perfect crystal gains by a distortion that a defect or a carrier set off in another calculation, so it is probably unstable at 0 K, and these numbers are for the undistorted form.", "Charges from +2 to 0 were calculated, in a supercell of 60 atoms whose images lie 10.0 Å apart. There, at one mean-value k-point, away from Γ, VASP relaxed eight defect structures with PBEsol, and then, with r²SCAN, the best at each charge that the defect held. A relaxation stops, often at its first step in the second functional, once it is predicted to gain under 4 meV more in the first or 8 meV in the second, and that gain is counted. One that runs out of steps may have up to 50 meV left. The size correction (after Kumagai and Oba) uses a static permittivity of 18 to 32 by axis. Of two sites it is on the one that is lowest at a charge of +2, by 0.07 eV in PBEsol. Its other charges were started only there, and on another site its levels may differ.", "VASP then ran DD-RSH-CAM on four of the defect's structures and on the perfect cell, with the atoms held. Those are the states that were stable in r²SCAN or might become so, and the hybrid hasn't tested any other charge. The valence-band top is the perfect cell's highest level, moved by r²SCAN's step from its k-point to the true top, and the gap of 5.9 eV is DD-RSH-CAM's by our DFT code. These values leave out spin–orbit coupling, which narrows the ground state's gap by 0.03 eV. DD-RSH-CAM's share of exact exchange falls from 100% at short range to 25% at long range, which is the inverse of the crystal's electronic permittivity, and is half way between at 0.3 Å. Where a band edge is made of d levels whose shell isn't full, DD-RSH-CAM's gap can be far too wide: by 1 to 3 eV in the monoxides from MnO to NiO (Liu et al., 2020, J. Phys.: Condens. Matter 32, 015502). In our tests it is 0.7 eV too wide in TiO₂, whose shell is empty, and in LiCoO₂, whose cobalt has no moment, it is 6.5 eV where HSE06 gives 4.2.", "As the Fermi level rises through the gap, the defect's charge goes from +2 to +1, then 0. (+2/+1) lies 4.60 eV above the valence-band top and 1.29 eV below the conduction-band bottom. (+1/0) lies 5.22 eV above the valence-band top and 0.68 eV below the conduction-band bottom. No negative state was found to be stable in the gap.", "Counting from the valence-band top, the study from r²SCAN's energies, in HSE06's gap of 4.5 eV, has (+2/+1) at 3.50 eV; (+1/0) unsettled at 4.53 eV. That puts (+2/+1) 1.03 eV below HSE06's conduction-band bottom. That study's energy at a charge of +1 isn't plain r²SCAN's, whose self-interaction tends to spread a carrier. The trapped electron's energy is taken from its orbital, as calculated in the same structure without that carrier.", "At a charge of +2, one O atom nearby moves 1.1 Å, to lie between two empty sites, and then has 1 W at 1.85 Å, while 4 other O atoms move 0.7 to 0.8 Å. At a charge of +1, with one unpaired electron and 85% of the atoms' spin on one W, one O atom nearby moves 1.1 Å, to lie between two empty sites, and then has 1 W at 1.91 Å, 1 Ca at 2.38 Å and 2 Sr at 2.55 Å, while 4 other O atoms move 0.7 to 0.8 Å. At a charge of 0, its nearest W (at first 1.93 Å away) moves about 0.05 Å inwards, and its nearest Ca (at first 2.25 Å away) moves about 0.05 Å inwards.", "With self-interaction taken out, the study in r²SCAN traps an electron 1.03 eV from the conduction-band bottom, at a charge of +1. Methods can differ by half an eV or more on such a carrier, even on one structure.", "No run was made at a negative charge, since the search stops where PBEsol shows no level of the defect's own for more electrons, so such a state isn't ruled out.", "The remaining notes are on the crystal's structure and ground state.", "The crystal lies 17 meV per atom above another structure of this formula, a measured one (COD 2104688) in space group P2_1/c."]}, "run_times": {"this_property": ["Our DFT code, r²SCAN DFPT permittivity and Born charges with their ground state (10 atoms, 4×4×4 k-mesh, further k-points of its own for the field's response): 8 s on 16 vCPUs (AMD EPYC).", "Our DFT code, RPA@r²SCAN dielectric matrix at one q-point with its ground state (10 atoms, 4 k-points, 1,241 empty bands, 150 eV screening cutoff): 13 s on 16 vCPUs (AMD EPYC).", "Our DFT code, DD-RSH-CAM single point (10 atoms, 4×4×4 k-mesh): 20 s on 16 vCPUs (AMD EPYC).", "Our DFT code, DD-RSH-CAM's screened stand-in single point with band energies (10 atoms, 4×4×4 k-mesh, bands at 3 k-points): 45 s on 16 vCPUs (AMD EPYC).", "Our DFT code, HSE06 single point with band energies (10 atoms, 4×4×4 k-mesh, bands at 3 k-points): 25 s on 16 vCPUs (AMD EPYC).", "Our DFT code, r²SCAN single point with band energies (10 atoms, 5×5×5 k-mesh, bands at 4 k-points): 8 s on 4 vCPUs (AMD EPYC).", "Our DFT code, r²SCAN DFPT Γ-point phonons, permittivity and Born charges with their ground state (10 atoms, 4×4×4 k-mesh, further k-points of its own for the field's response): 13 s on 16 vCPUs (AMD EPYC).", "pydefect, finite-size charge corrections, 13 runs: 2 to 3 s each on 4 vCPUs, summing to 29 s.", "Its runs, timed or not, include those on the perfect crystal, and the semilocal search for the defect's structures."]}}